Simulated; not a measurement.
{"formula": "MnGeO", "space_group": "Imm2", "property": "phonon spectrum", "method": {"name": "harmonic phonons by finite displacements in r²SCAN", "program": "The DFT code for the forces and phonopy 4.13 for the interpolation, with our own scripts for the force constants and sums", "known_error": "In our tests on crystals that r²SCAN makes magnetic metals, the highest optical frequency at Γ, without any longitudinal shift, was typically 4% from the measured one and at worst 19% (12 crystals), but it gave a stable ferromagnet (hcp Co) a large imaginary mode in two programs."}, "notes": ["The force constants are from frozen waves at 6 distinct wavevectors, on a superlattice that is at least 6 Å across. The softest waves were calculated again with more k-points.", "Its magnetic state has less symmetry than its space group, as has any distortion that comes with it, which can split modes, and where it makes two kinds of one named point, the softer is listed.", "The electrons are smeared by 0.15 eV, which weakens any anomaly that comes from the Fermi surface.", "The sums over the modes are given whether or not the crystal survives to each temperature, and leave out anharmonicity, thermal expansion, the electrons' part and the spins' part.", "The k-points can move a metal's low modes far: in our tests a denser mesh raised one by half in one metal, and made a large imaginary one real in another.", "An instability that the Fermi surface causes between the calculated wavevectors could be missed, as could a weak one to a uniform strain.", "The Debye temperature is that of a Debye spectrum with the same mean frequency, and can lie far from the usual one, which rests on the sound waves.", "Wavevectors q are in the reciprocal axes of the conventional cell.", "The remaining notes are on the crystal's structure and ground state.", "Without a U, r²SCAN can turn an insulating oxide or halide with moments into a metal.", "r²SCAN can give a metal moments that are too large, or that the real one lacks, and can choose the wrong order.", "r²SCAN's large moments on Mn made several metals' volumes over 5% too large in our tests."], "caution": "Some of these results are doubtful; see the notes after them.", "structure": {"cell": {"a": 3.402, "b": 4.097, "c": 12.266}, "sites": [["Mn", "2a", 0, 0, 0], ["Mn", "2a", 0, 0, 0.3804], ["Ge", "2b", 0, 0.5, 0.1645], ["Ge", "2b", 0, 0.5, 0.6997], ["O", "2b", 0, 0.5, 0.0008], ["O", "2b", 0, 0.5, 0.4076]], "relaxed_in": "r²SCAN", "starting_structure": "a calculated one from the Alexandria database"}, "values": {"has_imaginary_modes": false, "highest_frequency_cm-1": 509, "optical_frequencies_at_gamma_cm-1": [66, 94, 124, 137, 150, 161, 172, 189, 207, 263, 297, 346, 392, 397, 509], "frequencies_at_zone_boundary_cm-1": {"q = (0, 0, 1)": [38, 49, 50, 84, 85, 105, 128, 145, 161, 173, 197, 204, 265, 313, 349, 386, 397, 508], "q = (1/2, 1/2, 0)": [50, 67, 108, 111, 124, 137, 146, 160, 167, 192, 225, 263, 275, 317, 331, 345, 394, 417], "q = (1/2, 0, 1/2)": [57, 98, 106, 110, 122, 141, 146, 157, 161, 168, 181, 195, 286, 316, 337, 416, 425, 485], "q = (0, 1/2, 1/2)": [83, 88, 104, 109, 110, 122, 130, 135, 161, 167, 249, 256, 259, 292, 320, 347, 380, 417]}, "dispersion_cm-1": {"(ζ, 0, 0)": {"ζ = 0": [0, 0, 0, 66, 94, 124, 137, 150, 161, 172, 189, 207, 263, 297, 346, 392, 397, 509], "ζ = 1/4*": [26, 66, 85, 96, 112, 126, 140, 153, 160, 169, 195, 197, 277, 306, 340, 404, 410, 499], "ζ = 1/2*": [60, 94, 108, 110, 121, 141, 148, 151, 163, 172, 179, 195, 292, 312, 338, 415, 425, 485], "ζ = 3/4*": [57, 74, 76, 106, 109, 125, 146, 152, 157, 166, 193, 196, 279, 318, 334, 403, 408, 499], "ζ = 1": [38, 49, 50, 84, 85, 105, 128, 145, 161, 173, 197, 204, 265, 313, 349, 386, 397, 508]}, "(0, ζ, 0)": {"ζ = 0": [0, 0, 0, 66, 94, 124, 137, 150, 161, 172, 189, 207, 263, 297, 346, 392, 397, 509], "ζ = 1/4*": [43, 63, 87, 91, 116, 117, 129, 143, 152, 171, 200, 247, 261, 291, 326, 384, 404, 450], "ζ = 1/2*": [81, 94, 103, 105, 110, 122, 130, 135, 161, 169, 248, 256, 259, 292, 319, 347, 380, 417], "ζ = 3/4*": [53, 73, 80, 84, 105, 125, 128, 144, 161, 172, 202, 246, 261, 305, 321, 381, 406, 448], "ζ = 1": [38, 49, 50, 84, 85, 105, 128, 145, 161, 173, 197, 204, 265, 313, 349, 386, 397, 508]}, "(0, 0, ζ)": {"ζ = 0": [0, 0, 0, 66, 94, 124, 137, 150, 161, 172, 189, 207, 263, 297, 346, 392, 397, 509], "ζ = 1/4*": [10, 18, 25, 65, 93, 124, 135, 149, 162, 172, 190, 207, 263, 300, 346, 391, 397, 509], "ζ = 1/2*": [20, 33, 49, 62, 91, 121, 131, 148, 162, 172, 193, 206, 264, 306, 346, 389, 397, 508], "ζ = 3/4*": [31, 46, 55, 72, 87, 113, 129, 146, 161, 173, 196, 205, 265, 311, 348, 387, 397, 508], "ζ = 1": [38, 49, 50, 84, 85, 105, 128, 145, 161, 173, 197, 204, 265, 313, 349, 386, 397, 508]}}, "density_of_states": {"bin_width_cm-1": 40, "percent_of_modes": [1, 10, 16, 18, 13, 6, 8, 6, 7, 5, 8, 1, 1]}, "mean_frequency_cm-1": 210, "mean_frequency_by_element_cm-1": {"Mn": 178, "Ge": 124, "O": 328}, "debye_temperature_of_the_mean_frequency_K": 402, "widest_gap_cm-1": 0, "zero_point_energy_meV_per_atom": 39.0, "vibrational_free_energy_meV_per_atom": {"50 K": 39, "100 K": 35, "200 K": 18, "298 K": -9, "600 K": -132, "1000 K": -354}, "vibrational_entropy_J_per_K_mol_atoms": {"50 K": 3.2, "100 K": 10.0, "200 K": 21.8, "298 K": 30.4, "600 K": 46.9, "1000 K": 59.4}, "isochoric_heat_capacity_J_per_K_mol_atoms": {"50 K": 6.3, "100 K": 13.5, "200 K": 20.2, "298 K": 22.5, "600 K": 24.3, "1000 K": 24.7}, "isochoric_specific_heat_at_298_K_J_per_g_K": 0.47, "mean_on_site_force_constant_N_per_m": {"Mn": 129, "Ge": 76, "O": 110}, "rms_displacement_along_one_axis_at_298_K_Å": null, "rms_displacement_along_one_axis_at_0_K_Å": null, "rms_displacement_by_axis_at_298_K_Å": null}, "ground_state": {"method": "r²SCAN", "program": "dft", "energy_above_hull_meV_per_atom": 281, "magnetic_order": "antiferromagnetic"}, "notes_on_the_results": {"notes": ["No mode is imaginary at the wavevectors that were calculated. Between them the interpolation dips to 11i cm⁻¹ in a few modes, which is probably its own error. Calculated directly at q = (1/8, 0, 1/8), where it gave 5i, the lowest mode is 24 cm⁻¹.", "The zone's boundary is listed only where a wave doubles the cell. The softest mode there has 59% of its kinetic energy on Mn, 29% on Ge and 12% on O, and moves the atoms mostly along a.", "The spectrum has no gap wider than 6 cm⁻¹.", "The displacements are unsettled and may be far off, and the sums at 50 to 200 K are less sure than the rest, since they rest on the longest waves, which the interpolation makes too soft.", "The forces are those of its calculated antiferromagnetic order at 0 K.", "The dispersion's lines are in the reciprocal axes of the conventional cell, and run from Γ up to the wave that doubles the primitive cell. A point with * is interpolated, which is least sure for the lowest branches, and can make a real mode imaginary. On a superlattice under 10 Å across, a low mode with * can be off by half or more, as one was in our test of HfVGe. The moments make some equivalent directions unlike. Each line is only one of those, and its indices don't say which. Here the interpolation may well make the lowest modes too soft.", "The remaining notes are on the crystal's structure and ground state.", "In its magnetic order, a distortion strains the crystal by up to 1.0% and shifts atoms by up to 0.06 Å, which is averaged out in the structure that is given."]}, "run_times": {"this_property": ["r²SCAN single point, 123 runs (spin-polarised): from 24 s (12 atoms, 480 k-points) to 8.2 min (48 atoms, 144 k-points) on 16 vCPUs (AMD EPYC), summing to 3.1 h.", "phonopy, phonon spectrum and thermal properties from given force constants (6 atoms): 2 s on 4 vCPUs (AMD EPYC).", "phonopy, phonon density of states from given force constants (6 atoms): 2 s on 4 vCPUs (AMD EPYC).", "phonopy, phonon dispersion from given force constants (6 atoms): 1 s on 4 vCPUs (AMD EPYC).", "Together these used 50 vCPU-hours."]}}